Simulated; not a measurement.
{"formula": "CsAlGeO4", "space_group": "Imm2", "property": "Bader charges", "method": {"name": "r²SCAN, with Bader's analysis of the density", "program": "our DFT code", "known_error": "In our tests on over 100 crystals, our DFT code's and VASP's mean charges of an element differed by 0.01 e in the median, and by about 0.3 e at most, in perchlorates, where our DFT code's match a calculation with all the electrons."}, "notes": ["Sites are numbered by element in the order of the structure's list, and are given only where an element's atoms differ by 0.05 e or more.", "A Bader charge is not an oxidation state: in a salt it's usually smaller, and in an alloy it also counts how the atoms share the space.", "Our own script averages the atoms' charges, and gives any maximum of the density on a bond between two like atoms of a non-metal or metalloid to those atoms.", "The remaining notes are on the crystal's structure and ground state.", "The gap in r²SCAN is typically 20 to 30% too narrow, by our tests."], "caution": "The crystal's structure or ground state is in some doubt; see the notes after the results.", "values": {"mean_charges_e": {"Cs": 0.88, "Al": 2.57, "Ge": 2.53, "O": -1.5}, "charges_of_unlike_sites_e": {"O1": -1.7, "O2": -1.36, "O3": -1.49, "O4": -1.48}, "mean_basin_volumes_Å3": {"Cs": 36.2, "Al": 3.6, "Ge": 7.7, "O": 18.1}}, "structure": {"cell": {"a": 5.62, "b": 8.86, "c": 9.699}, "sites": [["Cs", "2a", 0, 0, 0], ["Cs", "2b", 0, 0.5, 0.0973], ["Al", "4d", 0, 0.193, 0.3859], ["Ge", "4d", 0, 0.3089, 0.7212], ["O", "2a", 0, 0, 0.4043], ["O", "2b", 0, 0.5, 0.7653], ["O", "4d", 0, 0.2877, 0.5447], ["O", "8e", 0.2472, 0.2687, 0.2959]], "relaxed_in": "r²SCAN", "starting_structure": "a calculated one, made by putting other elements into a structure from the Materials Project or the Crystallography Open Database and relaxing it with the learned potential PET-OMat"}, "ground_state": {"method": "r²SCAN", "program": "our DFT code", "energy_above_hull_meV_per_atom": 21, "magnetic_order": "none"}, "notes_on_the_results": {"notes": ["The remaining notes are on the crystal's structure and ground state.", "The crystal lies 21 meV per atom above another structure of this formula, one built by analogy with a form of CsAlSiO₄, in space group Pna2_1."]}, "run_times": {"this_property": ["Our DFT code, r²SCAN single point with Bader charges (14 atoms, 192 k-points): 29 s on 4 vCPUs (AMD EPYC)."]}}